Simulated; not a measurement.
{"formula": "Cu2SiS3", "space_group": "Cc", "property": "surface energy and band edges", "of": {"face": "(0 0 1)", "terminations": ["Cu, with CuSi at 0.18 Å beneath it as cut", "2 S, with S at 0.18 Å beneath it as cut"]}, "method": {"name": "r²SCAN on a slab", "program": "dft"}, "notes": ["The cut breaks 5.8 Cu–S (2.26 Å) and 2.9 Si–S (2.28 Å) bonds per nm², for the two new faces together.", "The slab's two sides differ, so its energy and stress are their means, and any pair of numbers is in the order of the terminations.", "The slab is bare and stoichiometric. A learned potential (PET-OMat) chose its cut.", "The remaining notes are on the crystal's structure and ground state.", "A crystal with this formula and space group has been made, but this one began from another, predicted structure, and needn't have the same arrangement of atoms.", "r²SCAN puts Cu's and Ag's filled d levels too high, so such a compound's gap is typically 0.6 to 1.1 eV too narrow, and can close."], "caution": "Some of these results are doubtful; see the notes after them.", "values": {"mean_surface_energy_J_per_m2": null, "ionisation_energy_eV": null, "electron_affinity_eV": null}, "structure": {"cell": {"a": 10.975, "b": 6.319, "c": 7.01, "beta": 120.54}, "sites": [["Cu", "4a", 0, 0.0807, 0], ["Cu", "4a", 0.1671, 0.4139, 0.5263], ["Si", "4a", 0.3163, 0.0831, 0.9914], ["S", "4a", 0.1274, 0.0865, 0.3744], ["S", "4a", 0.2924, 0.4044, 0.9005], ["S", "4a", 0.4456, 0.0746, 0.3682]], "relaxed_in": "r²SCAN", "starting_structure": "a calculated one from the Alexandria database", "slab": {"atoms": 36, "thickness_A": 18.1, "surface_cell": {"a": 6.32, "b": 6.33, "gamma": 119.9}}}, "ground_state": {"method": "r²SCAN", "program": "dft", "energy_above_hull_meV_per_atom": 22, "magnetic_order": "none"}, "notes_on_the_results": {"notes": ["As cut, the slab has an electric field inside, from a polar cut or from charge that passes between its sides, and it wasn't relaxed. Another termination of this face needn't have one. Such a field tilts a slab's levels, and makes its energy depend on its thickness. So its figures are unreliable, and none is given as a value.", "The remaining notes are on the crystal's structure and ground state.", "Another structure of this formula, one from the Materials Project in space group Cc too but with its atoms arranged differently, lies 16 meV per atom below the crystal."], "on_the_method": {"known_error": "None applies, since it gives no value."}}, "run_times": {"this_property": ["The learned potential PET-OMat, first guess at the structure, which DFT may not use (12 atoms): 10 s on 4 vCPUs (AMD EPYC).", "The learned potential PET-OMat, screening and relaxations of candidate slabs, 6 runs (at most 128 atoms): from 64 s (1 face) to 5.9 min (15 faces) on 16 vCPUs, summing to 15 min.", "r²SCAN single point, 25 runs: from 27 s (48 atoms, 6 k-points, cell with vacuum) to 7.8 min (60 atoms, 54 k-points, cell with vacuum) on 16 vCPUs, summing to 44 min.", "r²SCAN single point, 6 runs (12 atoms): from 23 s (140 k-points) to 40 s (180 k-points) on 4 vCPUs, summing to 3.4 min.", "r²SCAN relaxation in a fixed cell, 2 runs (8 k-points, cell with vacuum): 1.9 min (72 atoms, 5 steps) and 2.2 min (48 atoms, 12 steps) on 16 vCPUs.", "r²SCAN single point with band energies (72 atoms, 15 k-points, bands at 17 k-points, cell with vacuum): 3.9 min on 16 vCPUs (Intel Xeon).", "r²SCAN single point with band energies, 2 runs (12 atoms, bands at 1 k-point): 16 s (75 k-points) and 19 s (100 k-points) on 4 vCPUs (Intel Xeon).", "HSE06 single point with band energies (12 atoms, 75 k-points, bands at 2 k-points): 45 s on 16 vCPUs (Intel Xeon).", "HSE06 single point (48 atoms, 6 k-points, cell with vacuum): 3.2 min on 16 vCPUs (Intel Xeon).", "Together these used 19 vCPU-hours.", "These runs were for 9 cuts of its faces together."]}}